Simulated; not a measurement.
{"material": "amorphous Al₄₃Si₂₁Hf₁₈Ta₁₈ oxide", "family": "amorphous high-κ oxides", "design": {"base": "Al", "second": "Hf", "second_percent": 18, "third": "Si", "third_percent": 21, "fourth": "Ta", "fourth_percent": 18, "nitrogen": 0}, "nominal_atomic_percent": {"Al": 14.96, "Hf": 6.26, "O": 65.22, "Si": 7.3, "Ta": 6.26}, "method": "One cell of this glass, which learned potentials quenched from the melt and DFT then relaxed. One cell's values scatter about the glass's. Springs kept the hot anions from pairing. So fast a quench leaves more disorder than a real glass has, and the composition may really crystallise or unmix. VASP then calculated the cells in r²SCAN+rVV10 at one k-point, without spin. A cell counts as relaxed if no force is over 0.15 eV/Å. A learned potential proposes how the ions follow a strain or a field, and directions in which it slides are pinned. That can leave one cell's modulus a fifth too high. The moduli are Voigt's averages, an upper bound. Neighbours are counted within 1.32 times the cation's usual distance to its three nearest anions, and their means are over the cations. The mean bond length averages each kind of bond's median. The formation energy is from the elements' crystals and molecules, whose runs had their own cutoff and k-meshes, with no correction. The electrons' responses are plain r²SCAN's. The spectrum is of independent electrons on a finer mesh, with the empty bands raised by HSE06's shift. Tauc's line is fitted where α is 30,000 to 200,000 per cm, and no gap is given where it ends well below the cells' lowest transitions. The index is at 633 nm, from ε∞ in a finite field, with that spectrum's dispersion.", "check_against_measurements": {"summary": "Against measurements on dense films and bulk glasses of oxides and oxynitrides, this method's mean error, and its root-mean-square error in a change, were: density 1% low and 5% (45 cases); Young's modulus 18% low and 21% (29 cases); index 1% high and 3% (34 cases); dielectric constant κ 3% low and 37% (76 cases); Tauc gap 13% low and 23% (31 cases, and 1 with no value). Over amorphous materials of all sorts, they were 1% high and 2% for 50 bond lengths, and 1% high and 13% for 53 coordination numbers. No formation energy or thermal conductivity was compared.", "properties": {"density": {"bar": "met", "least_change_taken_as_resolved": "12%"}, "Young's modulus": {"bar": "missed, with an error in a change of 21% (23% among films), against a bar of 11% and 64% for predicting no change", "least_change_taken_as_resolved": "26%"}, "refractive index": {"bar": "missed, with an error in a change of 4.1% among films, against a bar of 3.5% and 19% for predicting no change", "least_change_taken_as_resolved": "7%"}, "dielectric constant κ": {"bar": "missed, with an error in a change of 37% (45% among films), against a bar of 15% and 90% for predicting no change", "least_change_taken_as_resolved": "57%"}, "Tauc gap": {"bar": "missed, with an error in a change of 23%, against a bar of 9% and 39% for predicting no change", "least_change_taken_as_resolved": "26%"}, "mean bond length": {"bar": "missed, with an error in a change of 2.7% among films, against a bar of 2% and 22% for predicting no change", "least_change_taken_as_resolved": "4%"}, "mean coordination number": {"bar": "missed, with an error in a change of 13% (15% among films), against a bar of 10% and 69% for predicting no change", "least_change_taken_as_resolved": "17%"}}}, "atoms_in_the_cell": {"Al": 15, "Hf": 6, "O": 66, "Si": 7, "Ta": 7}, "density_g_per_cm3": 5.172, "youngs_modulus_gpa": 103.166, "mean_coordination": 5.029, "mean_bond_length_angstrom": 1.88, "formation_energy_ev_per_atom": -3.196, "static_dielectric_constant": 9.646, "refractive_index": 1.787, "tauc_gap_ev": 5.196, "bulk_modulus_gpa": 79.482, "shear_modulus_gpa": 40.184, "electronic_dielectric_constant": 3.119, "hse06_gap_between_levels_at_gamma_ev": 5.179, "failures": [], "structure_from_the_learned_potential": {"cubic_cell_side_angstrom": 10.88, "positions_angstrom": {"Al": [[4.449, 0.562, 7.2], [9.63, 3.524, 7.959], [1.28, 8.695, 1.084], [2.868, 0.079, 9.261], [4.63, 2.928, 8.686], [6.946, 10.102, 1.279], [9.625, 9.758, 3.157], [10.548, 2.43, 1.182], [2.811, 9.497, 3.525], [4.955, 7.162, 9.85], [10.167, 0.976, 5.655], [8.069, 10.045, 9.733], [1.039, 5.298, 0.948], [2.248, 5.336, 5.67], [0.879, 1.745, 7.646]], "Hf": [[8.269, 4.071, 5.283], [7.253, 2.374, 0.145], [8.124, 1.446, 3.394], [10.689, 6.233, 7.131], [4.114, 8.467, 6.714], [0.235, 7.195, 3.449]], "O": [[2.444, 4.206, 1.21], [6.712, 8.203, 3.636], [7.877, 3.521, 7.238], [9.729, 3.2, 4.097], [5.278, 4.192, 1.937], [3.307, 6.815, 5.94], [3.412, 9.983, 7.882], [1.316, 9.608, 10.487], [6.704, 5.428, 5.595], [8.164, 10.457, 2.451], [6.36, 1.836, 1.975], [1.724, 5.287, 7.473], [3.471, 1.563, 8.384], [5.272, 4.399, 7.9], [2.908, 9.193, 1.733], [5.315, 9.963, 1.774], [7.901, 4.235, 0.009], [4.519, 8.712, 10.445], [8.848, 2.143, 1.563], [4.176, 9.292, 4.629], [4.552, 7.046, 8.136], [8.7, 5.76, 4.196], [9.891, 0.431, 3.975], [4.131, 6.053, 0.032], [0.194, 1.154, 0.185], [8.133, 8.339, 8.934], [10.731, 8.082, 7.865], [0.748, 2.561, 2.57], [1.591, 3.794, 4.669], [2.32, 0.304, 3.638], [1.257, 5.534, 10.039], [6.578, 6.657, 10.14], [8.894, 7.13, 6.534], [10.203, 10.264, 6.424], [9.131, 6.573, 0.013], [8.329, 1.596, 5.606], [9.972, 4.453, 6.458], [9.626, 5.0, 8.938], [8.313, 2.164, 9.246], [7.93, 10.601, 7.98], [4.129, 2.509, 3.464], [7.821, 9.162, 5.721], [5.844, 7.58, 6.0], [7.752, 8.827, 0.354], [9.779, 10.196, 9.617], [5.509, 10.13, 6.601], [1.067, 1.515, 5.884], [3.755, 1.315, 5.785], [6.456, 0.438, 4.182], [5.327, 2.974, 10.361], [0.337, 5.163, 2.816], [9.972, 1.813, 7.384], [10.449, 4.185, 0.519], [1.69, 8.303, 4.002], [5.82, 1.695, 7.74], [9.408, 8.18, 3.982], [0.747, 3.251, 8.564], [10.855, 9.155, 2.124], [1.095, 6.996, 1.448], [3.856, 4.495, 5.655], [1.172, 0.451, 8.785], [6.848, 3.176, 3.972], [0.701, 6.293, 5.329], [7.132, 0.29, 10.721], [3.205, 3.916, 9.415], [3.62, 0.192, 10.811]], "Si": [[5.592, 2.931, 2.926], [1.761, 4.513, 8.935], [0.279, 10.79, 10.084], [0.323, 3.736, 3.593], [9.258, 4.979, 10.533], [7.901, 7.479, 10.33], [4.12, 9.758, 0.714]], "Ta": [[7.703, 7.189, 4.933], [9.18, 9.018, 7.279], [5.016, 5.642, 6.569], [7.707, 1.593, 7.52], [2.631, 1.879, 4.501], [6.106, 9.664, 4.797], [4.096, 4.312, 0.44]]}}, "structure_relaxed_by_dft": {"cubic_cell_side_angstrom": 10.865, "positions_angstrom": {"Al": [[4.457, 0.573, 7.199], [9.543, 3.49, 7.991], [1.277, 8.664, 1.09], [2.867, 0.115, 9.249], [4.637, 2.937, 8.685], [6.93, 10.109, 1.27], [9.611, 9.75, 3.137], [10.544, 2.404, 1.165], [2.796, 9.473, 3.531], [4.942, 7.165, 9.851], [10.159, 0.955, 5.638], [8.042, 10.012, 9.706], [1.053, 5.28, 0.957], [2.248, 5.327, 5.67], [0.862, 1.747, 7.633]], "Hf": [[8.267, 4.099, 5.258], [7.266, 2.381, 0.133], [8.12, 1.457, 3.379], [10.665, 6.191, 7.144], [4.125, 8.472, 6.714], [0.207, 7.16, 3.453]], "O": [[2.445, 4.177, 1.213], [6.691, 8.186, 3.607], [7.814, 3.506, 7.181], [9.713, 3.171, 4.095], [5.282, 4.24, 1.956], [3.312, 6.802, 5.945], [3.445, 9.987, 7.899], [1.304, 9.547, 10.459], [6.695, 5.446, 5.546], [8.145, 10.45, 2.445], [6.359, 1.862, 1.951], [1.723, 5.251, 7.462], [3.463, 1.587, 8.37], [5.281, 4.396, 7.885], [2.897, 9.181, 1.74], [5.302, 9.997, 1.782], [7.895, 4.245, 0.034], [4.537, 8.724, 10.449], [8.844, 2.137, 1.545], [4.161, 9.254, 4.625], [4.572, 7.046, 8.131], [8.734, 5.772, 4.185], [9.887, 0.43, 3.955], [4.077, 6.07, 0.03], [0.157, 1.101, 0.175], [8.09, 8.3, 8.918], [10.709, 8.035, 7.899], [0.748, 2.534, 2.56], [1.593, 3.781, 4.66], [2.333, 0.303, 3.637], [1.247, 5.525, 10.028], [6.552, 6.628, 10.172], [8.895, 7.128, 6.522], [10.202, 10.224, 6.401], [9.131, 6.574, 0.034], [8.308, 1.541, 5.588], [9.938, 4.42, 6.477], [9.601, 4.995, 8.931], [8.37, 2.234, 9.197], [7.902, 10.577, 7.971], [4.137, 2.515, 3.45], [7.798, 9.167, 5.703], [5.854, 7.591, 6.013], [7.73, 8.824, 0.353], [9.758, 10.145, 9.534], [5.505, 10.133, 6.571], [1.071, 1.51, 5.876], [3.77, 1.327, 5.784], [6.425, 0.467, 4.156], [5.338, 2.981, 10.355], [0.333, 5.134, 2.807], [9.947, 1.803, 7.344], [10.45, 4.161, 0.517], [1.645, 8.304, 3.998], [5.817, 1.685, 7.776], [9.383, 8.189, 3.982], [0.744, 3.226, 8.584], [10.806, 9.121, 2.086], [1.114, 6.97, 1.468], [3.856, 4.483, 5.646], [1.165, 0.441, 8.763], [6.855, 3.177, 3.964], [0.69, 6.261, 5.329], [7.136, 0.304, 10.685], [3.215, 3.922, 9.406], [3.585, 0.218, 10.814]], "Si": [[5.596, 2.956, 2.915], [1.756, 4.493, 8.932], [0.272, 10.729, 10.047], [0.321, 3.709, 3.585], [9.258, 4.978, 10.536], [7.878, 7.457, 10.334], [4.103, 9.768, 0.729]], "Ta": [[7.697, 7.207, 4.912], [9.176, 8.995, 7.288], [5.019, 5.646, 6.557], [7.702, 1.58, 7.474], [2.642, 1.885, 4.496], [6.092, 9.667, 4.763], [4.099, 4.322, 0.441]]}}, "run_times": ["melt and quench on the learned potential PET-MAD-S 1.6 (with VASP's single points, to correct its pressure), 6 runs (98 to 103 atoms): 3,601 to 7,582 s each on 4 vCPUs (AMD EPYC, Intel Xeon).", "r²SCAN+rVV10 relaxation in VASP, 6 runs (98 to 103 atoms): 391 to 658 s each on 16 vCPUs (AMD EPYC, Intel Xeon).", "r²SCAN response to a field in VASP, 4 runs (98 to 103 atoms): 830 to 2,167 s each on 16 vCPUs (AMD EPYC, Intel Xeon).", "r²SCAN+rVV10 force constants in VASP, 4 runs (98 to 103 atoms): 434 to 761 s each on 16 vCPUs (AMD EPYC).", "r²SCAN+rVV10 elastic constants in VASP, 6 runs (98 to 103 atoms): 614 to 1,551 s each on 16 vCPUs (AMD EPYC, Intel Xeon).", "HSE06 levels in VASP, 4 runs (98 to 103 atoms): 180 to 263 s each on 16 vCPUs (AMD EPYC).", "r²SCAN optical spectrum in VASP, 4 runs (98 to 103 atoms): 416 to 440 s each on 16 vCPUs (AMD EPYC, Intel Xeon)."]}